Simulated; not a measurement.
{"formula": "BaGaSi", "space_group": "P6_3/mmc", "property": "Bader charges", "method": {"name": "r²SCAN, with Bader's analysis of the density", "program": "our DFT code", "known_error": "In our tests on over 100 crystals, our DFT code's and VASP's mean charges of an element differed by 0.01 e in the median, and by about 0.3 e at most, in perchlorates, where our DFT code's match a calculation with all the electrons."}, "notes": ["A Bader charge is not an oxidation state: in a salt it's usually smaller, and in an alloy it also counts how the atoms share the space.", "Our own script averages the atoms' charges, and gives any maximum of the density on a bond between two like atoms of a non-metal or metalloid to those atoms.", "Electrons between the atoms, as in an electride, count as an atom's unless the density has a maximum there."], "values": {"mean_charges_e": {"Ba": 1.17, "Ga": -0.37, "Si": -0.8}, "mean_basin_volumes_Å3": {"Ba": 28.8, "Ga": 23.8, "Si": 27.5}}, "structure": {"cell": {"a": 4.232, "c": 20.665}, "sites": [["Ba", "2a", 0, 0, 0], ["Ba", "2b", 0, 0, 0.25], ["Ga", "4f", "1/3", "2/3", 0.1252], ["Si", "4f", "1/3", "2/3", 0.6248]], "relaxed_in": "r²SCAN", "starting_structure": "a calculated one from the Open Quantum Materials Database"}, "ground_state": {"method": "r²SCAN", "program": "our DFT code", "energy_above_hull_meV_per_atom": 0, "magnetic_order": "none"}, "run_times": {"this_property": ["Our DFT code, r²SCAN single point with Bader charges (12 atoms, 432 k-points): 26 s on 4 vCPUs (AMD EPYC)."]}}